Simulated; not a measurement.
{"formula": "Np2H2SeS", "space_group": "P-3m1", "property": "Mössbauer parameters", "of": {"nucleus": "237Np"}, "method": {"name": "r²SCAN", "program": "dft", "known_error": "In our tests its isomer shifts missed 6 measured ones by 6 mm/s on average, of a range of 92."}, "notes": ["The parameters are for atoms at rest. They are calculated with harder PAW data than usual. Velocities are for the γ ray of 59.54 keV. The coupling is eQVzz, for the ground level's tabulated quadrupole moment Q of +3886 mb (Stone, IAEA, INDC(NDS)-0833, 2021).", "The isomer shift is against NpAl₂, from the density at the nucleus by a straight line that is fitted to the measured shifts of 6 sites. So few sites, of which only one is in a metal, make the known error itself unsure. The one of Np(VI) was missed by 16 mm/s when it was left out of the fit. We haven't compared this nucleus's calculated couplings with measured ones.", "Spin–orbit coupling is left out, which can move the gradients at and beside Np. In our tests it moved some heavy elements' by next to nothing, and Bi's in Bi₂Se₃ by over half.", "The gradients are those of the magnetic state, whose order, uneven filling of the orbitals or slight distortion can give a site a gradient or an asymmetry that the structure's symmetry forbids.", "The remaining notes are on the crystal's structure and ground state.", "A partly filled 5f shell has several states in r²SCAN, and a calculation can end in one that is up to 0.1 eV per atom above the lowest, with another gap and another ranking of the magnetic orders.", "The ground state's moments on neptunium are the spins alone, without the orbital moments that spin–orbit coupling brings. The real moments on neptunium, and their order, may be quite different, or they may vanish.", "r²SCAN puts the filled 5f levels of neptunium too high and the empty ones too low, so the real gap may be much wider than r²SCAN's.", "The ground state's two gaps alone don't show whether spin–orbit coupling has inverted the bands.", "With spin–orbit coupling a gap in r²SCAN is usually too narrow, unless the bands are inverted, so it needn't be nearer the real one than the gap without.", "r²SCAN can choose the wrong magnetic order, or give one to a crystal that really has none."], "structure": {"cell": {"a": 3.946, "c": 7.704}, "sites": [["Np", "2d", "1/3", "2/3", 0.2616], ["H", "2d", "1/3", "2/3", 0.739], ["Se", "1a", 0, 0, 0], ["S", "1b", 0, 0, 0.5]], "relaxed_in": "r²SCAN", "starting_structure": "a calculated one from the Alexandria database"}, "values": {"sites": {"Np": {"isomer_shift_mm_per_s": 26, "quadrupole_coupling_mm_per_s": null}}}, "ground_state": {"method": "r²SCAN", "program": "dft", "energy_above_hull_meV_per_atom": 0, "magnetic_order": "antiferromagnetic"}, "notes_on_the_results": {"notes": ["At Np the calculation gives a quadrupole coupling eQVzz of +39.47 mm/s, from Vzz = +20.2 along c and η = 0, with Vzz in 10²¹ V/m².", "No quadrupole coupling is given as a value, since the f shell may be partly filled, and this calculation can't be relied on for which of its orbitals are filled.", "No hyperfine field is given, since at Np it usually comes mostly from the 5f electrons' orbital moment, which needs spin–orbit coupling."]}, "run_times": {"this_property": ["r²SCAN single point with electric field gradients (12 atoms, 225 k-points, spin-polarised, 800 eV cutoff): 81 s on 4 vCPUs (AMD EPYC)."]}}